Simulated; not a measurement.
{"formula": "SrRhGeN", "space_group": "P4/nmm", "property": "optical response and colour of a metal", "method": {"name": "r²SCAN", "program": "dft", "known_error": "In our tests on 21 metals, its reflectance near 633 nm missed the measured one by 4 percentage points in the median, but by 19 to 28 in copper, TiN and AuAl₂, and in an earlier test by 38 in VN."}, "notes": ["The spectrum is that of independent particles, without local fields or spin–orbit coupling. The free electrons' damping isn't calculated, but taken as 0.1 eV. The transitions between bands are smeared by 0.1 eV, and their lifetimes, which would smooth peaks and dips, are left out.", "A reflectance is a flat surface's at normal incidence, and the colour is that of its mirror reflection in daylight. They and ε are means over polarisations. The film is free-standing and has that mean ε, and the sunlight is AM1.5G. The sphere is far smaller than the wavelength, and a value for a range is a mean over photon energy.", "The lowest plasmon is taken as the first energy at which ε₁ rises through zero with an ε₂ under 2, or under 5 if that zero is sharp. The strongest peak of energy loss can lie far higher. Over 8 eV ε₁ often grazes zero, so the plasmon can be many eV wide, and another zero could have counted. Its energy hasn't been tested against measurement."], "values": {"unscreened_plasma_energy_of_free_electrons_eV": 1.97, "least_unscreened_plasma_energy_over_polarisations_eV": 1.19, "polarisation_of_plasmon_and_onset": "across c", "lowest_plasmon_eV": 12.74, "interband_onset_eV": 0.31, "reflectance_percent": {"450 nm": 33, "550 nm": 40, "633 nm": 43, "650 nm": 42}, "permittivity_at_633_nm": {"ε1": 6.3, "ε2": 12}, "interband_ε2": {"0.5 eV": 48, "0.75 eV": 26, "1 eV": 7.5, "1.25 eV": 4.7, "1.5 eV": 8.4, "2 eV": 12, "3 eV": 7.9, "5 eV": 4.8}, "colour_CIELAB": {"L*": 69, "a*": 2, "b*": 9, "C*": 10}, "sunlight_absorbed_by_an_opaque_piece_percent": 58, "daylight_through_a_10_nm_film_percent": 40, "width_of_hyperbolic_range_eV": 0.25, "absorption_of_a_small_sphere_in_water_um2_per_um3": {"400 to 700 nm": 20, "700 to 1350 nm": 8.3}, "mean_interband_ε2_from_800_to_2500_nm": 19}, "structure": {"origin_choice": 2, "cell": {"a": 4.023, "c": 8.781}, "sites": [["Sr", "2c", 0.25, 0.25, 0.3561], ["Rh", "2a", 0.75, 0.25, 0], ["Ge", "2c", 0.25, 0.25, 0.8472], ["N", "2c", 0.25, 0.25, 0.6418]], "relaxed_in": "r²SCAN", "starting_structure": "a calculated one from the Alexandria database"}, "ground_state": {"method": "r²SCAN", "program": "dft", "energy_above_hull_meV_per_atom": 0, "magnetic_order": "none"}, "notes_on_the_results": {"notes": ["The free electrons' plasma energy is 1.97 eV (2.3 across c and 1.2 along c). The plasmon is given for light polarised across c, where the crystal conducts best. That polarisation's ε₁ first rises through zero at 0.29 eV, but with an ε₂ of 19 that is too damped to count as a plasmon. The lowest zero that is sharp, or has little loss, is the plasmon at 12.74 eV.", "Up to 8 eV, the mean ε₂ of the transitions between bands has local peaks of 64 at 0.6 eV and 12 at 2.0 eV. For light polarised across c, the ε₂ of the transitions between bands first reaches 1 at 0.31 eV. A clear window, in which it stays under 1 just above the plasmon, is looked for only where the plasmon lies under 5 eV.", "Between 0.5 and 5 eV, a small sphere of it in water absorbs with its most prominent peak at 1.20 eV, where its cross-section for each volume is 14 μm² per μm³ and ε is −2.5 + 6.3i for the polarisation that absorbs most. By 5 eV that cross-section has risen further, to 56. The sphere's plasmon needs ε₁ near −3.5 and a small ε₂.", "From 0.82 eV to 1.07 eV the crystal is hyperbolic: ε₁ is negative for one polarisation and positive for another, and in both larger in size than ε₂. The loss matters least at 0.96 eV, where ε is −15 + 13i across c and 12 + 1.9i along c. Its lower end is set by the negative ε₁, and just beyond it ε is −26 + 27i across c. Its upper end is set by the negative ε₁, and just beyond it ε is −8.0 + 8.2i across c."]}, "run_times": {"this_property": ["r²SCAN single point with independent-particle optics (8 atoms, 432 k-points, 63 empty bands, k·p interpolation between the k-points): 22 min on 4 vCPUs (AMD EPYC)."]}}